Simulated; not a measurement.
{"molecule": "ZrCl2", "what": "The cross section and rate for the ionisation of zirconium dichloride by electrons, with its polarisability, in the gas", "formula": "Cl2Zr", "about": "Each species is calculated as one molecule in vacuum, in its lowest form found. Molecules are chosen to fill series, and some have never been made.", "series": ["The ions of MCl2, in the gas", "The ions of ZrClX, in the gas", "The ions of ZrX2, in the gas", "The ions of ZrCpₙCl2, in the gas", "The ions of ZrCp₂₋ₙClₙ, in the gas", "The ions of ZrHₙCl2, in the gas", "The ions of ZrH₂₋ₙClₙ, in the gas", "The ions of ZrMe₂₋ₙClₙ, in the gas", "The ions of ZrFₙCl2, in the gas", "The ions of ZrF₂₋ₙClₙ, in the gas", "The ions of ZrClₙ, in the gas", "The ions of ZrCl2Brₙ, in the gas", "The ions of ZrCl₂₋ₙBrₙ, in the gas", "The ions of ZrCl₂₋ₙIₙ, in the gas", "The ions of ZrCl2(NH2)ₙ, in the gas", "The ions of ZrCl₂₋ₙ(NH2)ₙ, in the gas", "The ions of ZrCl2(NMe2)ₙ, in the gas", "The ions of ZrCl₂₋ₙ(NMe2)ₙ, in the gas", "The ions of ZrCl2(OH)ₙ, in the gas", "The ions of ZrCl₂₋ₙ(OH)ₙ, in the gas", "The ions of ZrCl2(OMe)ₙ, in the gas", "The ions of ZrCl₂₋ₙ(OMe)ₙ, in the gas", "The ions of ZrCl₂₋ₙ(OEt)ₙ, in the gas"], "method": {"structure": "The lowest form found of the neutral, a triplet, from starts that the learned potential OrbMol-v2 proposed. It was relaxed in ωB97X-D3(BJ), in PySCF.", "cross_section": "The binary-encounter-Bethe (BEB) model of Kim and Rudd (Phys. Rev. A 50, 3954), a formula with no fitted constant, on the binding and kinetic energies of Hartree–Fock orbitals from PySCF 2.15.1. Those are in def2-TZVP. The level with the largest share (100%) of the orbital that ωB97X-D3(BJ)'s ion lacks is moved to ωB97M-V's vertical ionisation energy, as is any that lies above that, and the others keep Hartree–Fock's energies, which are often too deep. The rates depend strongly on those levels, so they're rougher than the peak. It's the total over all the ions that a collision gives, but leaves out excitation followed by autoionisation. Orbitals of like energies are listed together. Atoms beyond Ne have that basis uncontracted, and SBKJC core potentials, after Huo and Kim (Chem. Phys. Lett. 319, 576). Ionisation from those cores is left out.", "on_G₀W₀'s_levels": "The same sum, on ωB97X-D3(BJ)'s orbitals in that basis, with their binding energies from PySCF's G₀W₀ (density-fitted, by analytic continuation), and with no level moved. Each estimates a band of the photoelectron spectrum, without spin–orbit coupling, though beyond about 20 eV a real band often breaks up into satellites. Levels that DFT puts deeper than 40 eV only keep DFT's energies, and are marked so. A level's make-up is Löwdin's, in the free atoms' orbitals. Each spin has levels of its own, which only roughly stand for the ion's multiplets.", "dipole_and_polarisability": "ωB97M-V without its VV10 term, in PySCF, with all electrons in x2c-TZVPPall and diffuse functions. The polarisability is the electronic part alone, from the dipole in small static fields."}, "checks_against_measurements": ["On 1 measured peak cross section of a transition metal's compound, BEB on Hartree–Fock's levels is off by 0.30 Å² (2.0%), but that is too few to judge. BEB on G₀W₀'s levels is off by 9.7%.", "The rates, and the cross sections away from the peak, aren't checked.", "On 23 measured first photoelectron bands of transition metals' compounds (mostly closed shells), G₀W₀ is off by a mean of 0.25 eV (2.6%) and at most 0.7 eV, which passes the limit of 5% that was set beforehand. Their deeper levels aren't checked.", "On 16 measured polarisabilities (of hydrides, halides, three metallocenes and OsO4), ωB97M-V is off by a mean of 0.31 Å³ (3.6%), which passes the limit of 6% that was set beforehand, as do its trends. It had no case like this one, so this counts as unchecked."], "doubts": ["Some of these results are doubtful; see the notes after them."], "vertical_ionisation_energy_eV": {"ωB97M-V": 7.42, "PBE0-D3(BJ)": 7.54, "r²SCAN-D4": 7.58, "B2GP-PLYP-D3(BJ)": 7.51, "CCSD(T)": 7.57}, "Hartree–Fock_orbitals_[binding_eV,kinetic_eV,electrons]": [[8.0, 20.1, 1, "moved to the ionisation energy"], [9.7, 38.4, 1], [12.5, 22.7, 6], [12.8, 21.9, 2], [13.1, 25.0, 2], [14.3, 24.5, 2], [28.5, 16.8, 2], [29.0, 15.1, 2], [40.6, 41.8, 2], [41.6, 39.4, 1], [43.1, 40.3, 3], [68.5, 27.8, 1], [70.1, 27.5, 1]], "BEB_cross_section_Å²": {"8 eV": 0.102, "10 eV": 0.48, "12 eV": 0.918, "15 eV": 2.51, "20 eV": 5.35, "30 eV": 8.56, "50 eV": 10.8, "70 eV": 11.1, "100 eV": 10.5, "200 eV": 8.1, "500 eV": 4.64, "1000 eV": 2.78}, "its_peak": {"eV": 66, "Å²": 11.1}, "BEB_rate_coefficient_for_Maxwellian_electrons_m³_per_s": {"kT = 2 eV": {"value": 6.2e-16, "with_the_methods'_highest_and_lowest_ionisation_energies": [5.8e-16, 6.2e-16]}, "kT = 3 eV": {"value": 3.8e-15, "with_the_methods'_highest_and_lowest_ionisation_energies": [3.6e-15, 3.8e-15]}, "kT = 5 eV": {"value": 2e-14, "with_the_methods'_highest_and_lowest_ionisation_energies": [2e-14, 2e-14]}, "kT = 10 eV": {"value": 9e-14, "with_the_methods'_highest_and_lowest_ionisation_energies": [8.9e-14, 9e-14]}}, "on_G₀W₀'s_levels": {"G₀W₀_levels_[binding_eV,kinetic_eV,electrons,make-up]": [[7.6, 21.2, 1, "52% Zr 5s, 41% Zr 4d"], [8.0, 38.0, 1, "92% Zr 4d"], [11.9, 23.1, 6, "96% Cl 3p"], [12.2, 22.2, 2, "86% Cl 3p"], [12.4, 24.9, 2, "85% Cl 3p"], [13.3, 24.8, 2, "81% Cl 3p"], [24.3, 15.9, 4, "90% Cl 3s"], [37.2, 40.8, 3, "98% Zr 4p"], [38.3, 40.5, 3, "98% Zr 4p"], [61.4, 27.8, 2, "99% Zr 4s", "DFT's"]], "BEB_cross_section_Å²": {"8 eV": 0.0618, "10 eV": 0.596, "12 eV": 1.11, "15 eV": 3.26, "20 eV": 6.32, "30 eV": 9.83, "50 eV": 12.2, "70 eV": 12.4, "100 eV": 11.7, "200 eV": 8.94, "500 eV": 5.08, "1000 eV": 3.04}, "its_peak": {"eV": 64, "Å²": 12.5}, "BEB_rate_coefficient_for_Maxwellian_electrons_m³_per_s": {"kT = 2 eV": 7.6e-16, "kT = 3 eV": 4.6e-15, "kT = 5 eV": 2.4e-14, "kT = 10 eV": 1.1e-13}, "agreement": "Its first level, at 7.61 eV, is 3% above ωB97M-V's vertical ionisation energy. Its peak is 12% above that on Hartree–Fock's levels, and its rate at kT = 3 eV is 23% above theirs."}, "in_ωB97M-V": {"dipole_moment_D": 1.78, "mean_polarisability_Å³": 13.9}, "atoms_in_ωB97X-D3(BJ)_Å": "Zr 0.000 0.000 0.000; Cl 2.077 1.097 -0.149; Cl -2.252 0.001 -0.682", "notes_on_the_results": {"doubts": ["The lowest state of ZrCl2⁺ at the neutral's structure differs from the neutral's by more than one electron's orbital, so a spectrum's first strong band may be another's."]}, "run_times": ["ωB97X-D3(BJ) relaxations of a neutral species, with its vibrations, and its single points in four functionals and with spin–orbit coupling, and its ions at that structure, its Hartree–Fock orbitals and its dipole in small fields, in PySCF (3 atoms): 455 s on 4 vCPUs (AMD EPYC).", "ωB97X-D3(BJ) single points of a neutral and its cation, with the neutral's Hartree–Fock orbitals and G0W0 levels, in PySCF (3 atoms): 56 s on 4 vCPUs (Intel Xeon)."]}